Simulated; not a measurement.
{"formula": "La2MnO5", "space_group": "P2_1/c", "property": "orbital make-up of the electronic states", "method": {"name": "r²SCAN+U (U = 1.7 eV on Mn), with Löwdin's projections of the states", "program": "our DFT code", "known_error": "In our tests on eleven compounds of Cr to Ni, VASP's U, which acts on other orbitals than our DFT code's, gave the d states 1 to 9 points more of the valence edge, in one made the lowest empty state another band's, and moved the d states' centre up by up to 0.4 eV and the anion's p down by up to 0.6 in the five where those were compared, while another choice of orbitals often changes a share by 10 to 60% of itself."}, "notes": ["Our DFT code projects the states on free atoms' orbitals, made orthogonal by Löwdin's method, and our own script averages over energy, so counts and shares are approximate.", "A shell's centre is the mean energy of the middle 80% of its filled states, over all its element's atoms, and its marks are the means around their 10% and 90% points. Its count includes its share of the bonds, so a formally empty shell has one too.", "What a shell has below the lowest energy that is counted, as in the 2s bands of N, O and F, is left out, so its count can be short.", "Energies are from the valence-band top, and states are counted down to −12 eV. A shell may have gaps between its marks, so its centre is a mean and needn't be a level. Weight in a distant band can pull a mark far out, and the centre too.", "The U lowers the filled states of the shell that it acts on and raises the empty ones, so these figures depend on its size.", "The shares of the highest filled and the lowest empty state are means over any states that are degenerate with them. Those within 0.3 eV can differ, since a flatter band nearby can outweigh that state.", "The rest of the states lies in shells that aren't named, such as most elements' outer s, or in no orbital, as between the atoms. Most metals' empty p shells aren't projected on, so their neighbours' counts and shares take in part of that weight.", "The d shell of La is wide enough to take in part of the neighbours' states, so its weight in the filled states can be too high.", "The f shell of La is empty in the free atom, so its count is mixed in from other states, and its weight in the filled states depends much on the projection.", "The remaining notes are on the crystal's structure and ground state.", "In our tests on oxides, the gap in r²SCAN with a U missed measured ones by 0.5 eV on average, and was about as often too wide as too narrow.", "r²SCAN+U can choose the wrong magnetic order, or give one to a crystal that really has none."], "caution": "The crystal's structure or ground state is in some doubt; see the notes after the results.", "values": {"filled_shells": {"La 5d": {"electrons_per_atom": 1.1, "centre_eV": -2.23, "lower_mark_eV": -4.2, "upper_mark_eV": -0.8}, "La 4f": {"electrons_per_atom": 0.2, "centre_eV": -1.38, "lower_mark_eV": -3.4, "upper_mark_eV": -0.4}, "Mn 3d": {"electrons_per_atom": 4.8, "centre_eV": -3.78, "lower_mark_eV": -5.2, "upper_mark_eV": -0.9}, "O 2p": {"electrons_per_atom": 4.8, "centre_eV": -1.96, "lower_mark_eV": -4.5, "upper_mark_eV": -0.4}}, "shares_within_0.3_eV_of_the_valence_band_top_percent": {"O 2p": 88, "Mn 3d": 4, "La 5d": 3, "La 4f": 2, "the rest": 4}, "shares_within_0.3_eV_of_the_conduction_band_bottom_percent": {"Mn 3d": 65, "O 2p": 25, "La 5d": 1, "La 4f": 1, "the rest": 8}, "shares_of_the_highest_filled_state_percent": {"O 2p": 91, "Mn 3d": 3, "La 4f": 2, "La 5d": 1, "the rest": 3}, "shares_of_the_lowest_empty_state_percent": {"Mn 3d": 70, "O 2p": 19, "La 5d": 1, "the rest": 9}}, "structure": {"cell": {"a": 9.568, "b": 5.641, "c": 7.595, "beta": 101.07}, "sites": [["La", "4e", 0.0773, 0.2348, 0.3908], ["La", "4e", 0.3316, 0.7533, 0.9589], ["Mn", "4e", 0.3616, 0.2484, 0.2147], ["O", "4e", 0.067, 0.6957, 0.892], ["O", "4e", 0.2145, 0.0329, 0.1502], ["O", "4e", 0.2328, 0.0092, 0.7098], ["O", "4e", 0.3635, 0.1832, 0.4653], ["O", "4e", 0.4868, 0.5253, 0.7111]], "relaxed_in": "r²SCAN+U (U = 1.7 eV on Mn)", "starting_structure": "a guess, made by putting other elements into another crystal's structure, and relaxing or resizing it with learned potentials"}, "ground_state": {"method": "r²SCAN+U", "program": "our DFT code", "energy_above_hull_meV_per_atom": 0, "magnetic_order": "antiferromagnetic"}, "notes_on_the_results": {"notes": ["The remaining notes are on the crystal's structure and ground state.", "In rougher runs, whose k-points may differ, another magnetic order lies only 0.4 meV per Mn below the one that is given, and has a gap in r²SCAN+U that is about 0.5 eV narrower."]}, "run_times": {"this_property": ["Our DFT code, r²SCAN+U single point with density of states (32 atoms, 60 k-points, 480-point k-mesh for the density of states, spin-polarised): 4.7 min on 16 vCPUs (AMD EPYC)."]}}